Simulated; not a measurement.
{"formula": "PO2F", "space_group": "P2_12_12_1", "property": "band gap under pressure", "method": {"name": "r²SCAN+rVV10, from cells of slightly less and more volume with the shape and atoms relaxed, at 0 K", "program": "dft", "known_error": "In our tests of r²SCAN on nine mostly stiff crystals without moments, the gap's dE/d ln V was on average 1.0 eV from the measured one and its dE/dP 7 meV per GPa, though a soft crystal's error per GPa can be many times that."}, "notes": ["Its molecules, chains or layers are only weakly bound to one another, so the modulus, and any slope per GPa, is rough.", "The remaining notes are on the crystal's structure and ground state.", "The gap in r²SCAN+rVV10 is typically 20 to 30% too narrow, by our tests."], "caution": "The crystal's structure or ground state is in some doubt; see the notes after the results.", "structure": {"cell": {"a": 4.597, "b": 4.745, "c": 8.902}, "sites": [["P", "4a", 0.3104, 0.1588, 0.0941], ["O", "4a", 0.134, 0.2812, 0.9558], ["O", "4a", 0.2365, 0.2608, 0.2421], ["F", "4a", 0.2192, 0.158, 0.5698]], "relaxed_in": "r²SCAN+rVV10", "starting_structure": "a calculated one from the Open Quantum Materials Database"}, "values": {"gap_slope_with_pressure_meV_per_GPa": 61.5, "gap_slope_with_log_volume_eV": -1.28, "least_direct_gap_slope_with_log_volume_eV": -1.52, "hydrostatic_bulk_modulus_GPa": 20.8}, "ground_state": {"method": "r²SCAN+rVV10", "program": "dft", "energy_above_hull_meV_per_atom": 15, "band_gap_eV": 6.43, "magnetic_order": "none"}, "notes_on_the_results": {"notes": ["With 2% less and more volume (steps of 0.02 in ln V), and the shape and atoms relaxed, the pressure changes by +0.45 and −0.38 GPa, which is a bulk modulus of 20.8 GPa. Each 1% of volume changes a by −0.06%, b by 0.65% and c by 0.41%.", "The r²SCAN+rVV10 gap changes by +26 meV when squeezed and by −25 meV when stretched, so dE/d ln V is −1.28 eV and dE/dP is 61.5 meV per GPa.", "The least direct gap changes by +31 meV when squeezed and by −29 meV when stretched, so its dE/d ln V is −1.52 eV and its dE/dP is 73.1 meV per GPa.", "The remaining notes are on the crystal's structure and ground state.", "The crystal's relaxation moved far from the starting structure."]}, "run_times": {"this_property": ["r²SCAN+rVV10 relaxation in a fixed cell, 6 runs (16 atoms, 192 k-points): from 9 s (1 step) to 27 s (8 steps) on 16 vCPUs (AMD EPYC), summing to 1.8 min.", "r²SCAN+rVV10 single point with band energies, 3 runs (16 atoms, 48 k-points, bands at 48 k-points): 6 to 7 s each on 16 vCPUs (AMD EPYC), summing to 19 s.", "Together these used 34 vCPU-minutes."]}}